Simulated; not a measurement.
{"formula": "Mo2OsB2", "space_group": "Pnnm", "property": "electric field gradients and quadrupole couplings", "method": {"name": "r²SCAN", "program": "dft", "known_error": "These runs use's own PAW data, which differ from the ground state's."}, "notes": ["The gradients are for atoms at rest. Vzz is the tensor's principal value of largest size. A coupling is the size of eQVzz/h, for the isotope's tabulated quadrupole moment Q (Stone, IAEA, INDC(NDS)-0833, 2021). A site's number counts its element's sites in the structure's order.", "Spin–orbit coupling is left out, which can move the gradients at and beside Os. In our tests it moved some heavy elements' by next to nothing, and Bi's in Bi₂Se₃ by over half.", "We haven't compared a gradient at Os with measurement, so the known error doesn't cover it."], "values": {"sites": {"Mo1": {"Vzz_1e21_V_per_m2": 1.75, "asymmetry": 0.48, "isotope": "95Mo", "quadrupole_coupling_size_MHz": 0.931, "highest_NQR_line_MHz": 0.268}, "Mo2": {"Vzz_1e21_V_per_m2": 1.99, "asymmetry": 0.61, "isotope": "95Mo", "quadrupole_coupling_size_MHz": 1.06, "highest_NQR_line_MHz": 0.298}, "Os": {"Vzz_1e21_V_per_m2": 17.5, "asymmetry": 0.66, "Vzz_axis": "along c", "isotope": "189Os", "quadrupole_coupling_size_MHz": 364, "highest_NQR_line_MHz": 195}, "B1": {"Vzz_1e21_V_per_m2": -0.4, "asymmetry": 0.34, "isotope": "11B", "quadrupole_coupling_size_MHz": 0.391, "highest_NQR_line_MHz": 0.199}, "B2": {"Vzz_1e21_V_per_m2": -0.34, "asymmetry": 0.25, "isotope": "11B", "quadrupole_coupling_size_MHz": 0.337, "highest_NQR_line_MHz": 0.17}}}, "structure": {"cell": {"a": 7.539, "b": 9.607, "c": 3.063}, "sites": [["Mo", "4g", 0.0759, 0.1392, 0], ["Mo", "4g", 0.3074, 0.8687, 0], ["Os", "4g", 0.1184, 0.6064, 0], ["B", "4g", 0.3782, 0.2664, 0], ["B", "4g", 0.3855, 0.4602, 0]], "relaxed_in": "r²SCAN", "starting_structure": "a calculated one from the Materials Project"}, "ground_state": {"method": "r²SCAN", "program": "dft", "energy_above_hull_meV_per_atom": 50, "magnetic_order": "none"}, "notes_on_the_results": {"notes": ["By Löwdin's projections in the DFT code, Os's d orbitals hold 6.86 electrons, and dxy + dx²−y² − (dxz + dyz)/2 − dz² is +0.07, with z along the axis of Vzz. These counts move charge from anions to cations, so they compare only between sites with like neighbours, and to about 0.03 electron. A positive imbalance makes Vzz more positive, but uneven p orbitals, which aren't counted, often outweigh it.", "At Mo1, Mo2, B1 and B2, a coarser mesh of k-points may change the gradient by up to a quarter, or by 0.04 × 10²¹ V/m² where it is small."]}, "run_times": {"this_property": ["r²SCAN single point with electric field gradients (20 atoms, 840 k-points): 2.8 min on 4 vCPUs (Intel Xeon).", "r²SCAN single point with electric field gradients on a coarser k-mesh as a check (20 atoms, 400 k-points): 60 s on 4 vCPUs (Intel Xeon).", "r²SCAN single point (20 atoms, 400 k-points): 17 s on 16 vCPUs (AMD EPYC).", "Together these used 20 vCPU-minutes."]}}